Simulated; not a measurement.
{"material": "amorphous Al₅₈Ti₄₂ oxide", "nominal_atomic_percent": {"Al": 21.4, "O": 63.1, "Ti": 15.5}, "how_its_cells_were_made": "The learned potential PET-MAD-S 1.6 cooled 6 melts of about 102 atoms (starting temperature 3100 to 3500 K) at 68 to 77 K/ps, with its pressure corrected to DFT's, to 45% of their starting temperature, and then to 300 K in a few ps. VASP, in r²SCAN+rVV10 without spin, then relaxed each glass's atoms and volume at 0 K. Springs kept the hot anions from pairing. So fast a quench leaves more disorder than a real glass has, and the composition may really crystallise or unmix.", "cell": "Number 2 of 6. One cell's values scatter about the glass's.", "atoms_in_the_cell": {"Al": 22, "O": 65, "Ti": 16}, "structure": {"method": "A learned potential's quench, last relaxed in r²SCAN+rVV10 by our DFT code.", "cubic_cell_side_angstrom": 10.375, "positions_angstrom": {"Al": [[4.96, 1.25, 7.81], [9.37, 5.05, 4.77], [7.56, 9.79, 6.55], [8.48, 9.51, 1.49], [4.83, 7.65, 3.37], [0.23, 8.72, 6.89], [9.91, 6.94, 2.3], [6.89, 2.47, 10.04], [3.19, 8.94, 5.96], [1.22, 9.08, 0.65], [4.77, 3.01, 5.05], [8.43, 8.11, 4.49], [9.56, 4.41, 0.19], [3.28, 7.62, 8.99], [5.77, 7.79, 0.83], [1.89, 5.07, 9.75], [3.7, 2.61, 10.27], [5.54, 8.54, 7.97], [8.53, 1.79, 1.75], [10.33, 2.56, 4.45], [2.17, 0.31, 8.69], [2.5, 1.37, 6.16]], "O": [[7.91, 1.17, 6.22], [8.38, 9.99, 8.3], [3.85, 4.7, 2.0], [9.82, 9.05, 0.1], [5.86, 1.48, 4.37], [4.99, 8.07, 9.61], [0.5, 4.25, 4.05], [8.9, 2.08, 3.58], [6.12, 5.95, 0.73], [4.0, 8.04, 7.34], [9.76, 0.43, 1.8], [7.05, 9.29, 4.82], [5.72, 6.19, 3.53], [7.88, 4.59, 3.98], [1.8, 2.14, 7.9], [2.26, 9.02, 9.56], [5.2, 5.4, 8.38], [0.96, 0.89, 9.97], [3.13, 3.92, 9.23], [10.03, 5.82, 6.3], [5.34, 3.17, 0.31], [4.59, 4.84, 5.82], [9.22, 8.93, 5.85], [10.04, 6.62, 4.06], [7.87, 3.96, 9.95], [9.35, 5.8, 1.19], [7.7, 6.65, 5.38], [8.12, 1.25, 10.37], [1.14, 2.1, 3.13], [7.15, 2.98, 1.95], [6.57, 3.38, 5.7], [1.1, 7.66, 1.77], [1.6, 7.93, 5.97], [9.85, 7.63, 8.09], [4.48, 0.33, 2.54], [3.0, 10.33, 7.14], [0.33, 4.5, 9.16], [3.3, 2.76, 4.0], [8.81, 8.29, 2.74], [7.38, 0.36, 2.31], [1.54, 4.79, 1.28], [7.34, 8.66, 0.33], [7.99, 6.57, 9.22], [5.84, 10.17, 7.35], [1.86, 4.52, 6.37], [0.51, 10.19, 7.84], [9.34, 3.46, 5.85], [4.28, 8.51, 4.69], [2.59, 6.13, 8.06], [2.67, 2.38, 1.34], [1.88, 10.26, 1.83], [6.38, 2.29, 8.33], [2.67, 6.55, 10.33], [4.03, 7.47, 1.81], [2.67, 0.18, 4.76], [0.89, 1.96, 5.77], [7.64, 4.91, 7.46], [9.88, 2.88, 1.06], [9.43, 2.35, 8.16], [2.35, 5.86, 3.73], [4.1, 2.23, 6.53], [3.85, 1.17, 9.25], [6.04, 8.56, 2.46], [7.18, 8.06, 7.49], [5.58, 3.85, 3.63]], "Ti": [[3.68, 4.82, 7.52], [7.83, 2.73, 6.95], [8.53, 8.38, 9.26], [2.16, 3.82, 2.87], [9.64, 0.77, 9.0], [0.61, 3.28, 7.27], [5.6, 4.46, 1.85], [1.35, 6.06, 5.32], [6.09, 10.2, 3.44], [8.48, 6.49, 7.19], [0.81, 1.53, 1.35], [2.56, 6.42, 1.8], [2.92, 0.87, 3.09], [6.74, 5.31, 9.32], [7.2, 2.73, 3.87], [6.33, 5.31, 4.94]]}}, "density": {"method": "The volume that VASP's r²SCAN+rVV10 gave after the learned potential's quench.", "known_error": "It was 4% from the measured density (root mean square) in 45 oxide glasses and dense films.", "g_per_cm3": 3.57}, "thermal_conductivity": {"method": "Calculated by the harmonic theory of Allen and Feldman, in r²SCAN+rVV10 without spin, by our plane-wave PAW DFT code. That relaxed the cell's atoms again at its volume, to 0.003 eV/Å, and found its force constants by perturbation theory, at 500 eV and Γ. They were interpolated to 4×4×4 wavevectors, with the long-ranged forces of the Born charges. A mode's diffusivity sums its couplings to the others by the heat flux, and we gave that sum's delta function a Gaussian's standard deviation of 1.3 meV, which is four spacings of the lower half of the modes. The modes have Bose–Einstein statistics, and the structure is frozen at every temperature. Anharmonicity, the long free paths of sound waves, any electrons' heat and a film's interfaces are left out.", "known_error": "It usually reads low, and it failed its check on films. For about 55 bulk oxide glasses at room temperature, it gave a median 0.8 of the measured value, and 0.65 to 1.1 for eight in ten. About a quarter of those were measured as diffusivities, which we multiplied by our own heat capacities. For 19 oxide and nitride films the median was 0.8 too, but that range was 0.5 to 1.6, and it predicted the changes between one laboratory's films no better than assuming none. In–Zn and In–Ga–Zn oxides read 0.45 to 0.75, and no oxide of Hf or Zr could be checked. Other temperatures are nearly unchecked, and the cold values can be much lower still, as Si₃N₄'s was at 100 K.", "cautions": ["Some of these results are doubtful; see the notes after them."], "at_300_k_w_per_m_k": 1.43, "along_x_y_and_z_at_300_k_w_per_m_k": [1.45, 1.36, 1.47], "by_temperature_w_per_m_k": {"100 K": 0.558, "150 K": 0.874, "200 K": 1.12, "250 K": 1.3, "300 K": 1.43, "400 K": 1.59, "500 K": 1.69, "600 K": 1.74}, "notes_on_the_results": {"cautions": ["In this cell, some interpolated modes away from Γ are imaginary, and are left out."]}}, "dielectric_response": {"method": "Perturbation theory in r²SCAN+rVV10 by our DFT code, on a shifted 2×2×2 mesh, with the ions' part from the harmonic modes at Γ. One soft mode can dominate that part in a cell.", "known_error": "These weren't themselves checked against measurements. In 356 oxide cells both constants were a median 2% above those of a method in VASP, whose static constant erred by about 25% against measured oxides. That one was 1.6 to 1.8 times too high for five of nine films with much La or Zr, and only 0.4 to 0.6 of the four highest measured constants, those of Nb₂O₅, SrTa₂O₆, LaLuO₃ and a bismuth borate.", "electronic_dielectric_constant": 4.11, "static_dielectric_constant": 20.5, "mean_born_charges_e": {"Al": 3.08, "O": -2.22, "Ti": 4.77}}, "run_times": ["r²SCAN+rVV10 relaxation, perturbation theory with a field and Allen–Feldman sums in our DFT code (103 atoms): 428 s on 16 vCPUs (AMD EPYC)."]}